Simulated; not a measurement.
{"series": "Si2H6* + Cl* → SiH3SiH2* + HCl* on tetragonal WSi₂(112)", "what_changes": "the layer that covers the face", "about": "These values are gathered from the members' own records, and the series may have further members that aren't given here. A pair of members is compared in the methods that have both. The methods disagree on it if two put it in opposite orders, each by more than any stated margin, and it's otherwise too close to tell if one is within that margin. Signs are counted likewise. A percentage is null where the mean size is within the margin. Agreement between methods doesn't show that they're right.", "quantities": [{"quantity": "the top above the reactants, in eV", "methods_and_checks": ["Plane-wave PAW DFT. rev-vdW-DF2 made the structures and vibrations, from starts that learned potentials proposed, and r²SCAN+rVV10, optB88-vdW and RPBE are single points on those structures. optB88-vdW is close kin to rev-vdW-DF2, so their agreement shows little. RPBE has no dispersion, so it binds large fragments too weakly, to the slab and to each other. A star marks what is adsorbed. Energies are electronic, with no zero-point energy unless they say so. PET-MAD ran with D3 dispersion. A covered cell keeps its whole layer, and no barrier to getting through that is counted. Against 15 barriers of small molecules on Ru, Rh, Ir and NiAl, derived from measurements (three are those of functionals that match molecular beams, one of them RPBE), the mean absolute error was 0.41 eV (46% of the mean size) in rev-vdW-DF2, 0.50 (55%) in r²SCAN+rVV10, 0.35 (39%) in optB88-vdW and 0.16 (18%) in RPBE. On average rev-vdW-DF2 put the 7 from the gas 0.56 eV (77%) too low, the 5 splittings on the surface 0.29 eV (31%) too low and the 3 recombinations 0.28 eV (22%) too high. In rev-vdW-DF2, 29 differences between them of over 0.2 eV (0.87 on average) were 58% off, and 86% had the right sign. So rev-vdW-DF2 missed our pass mark (0.2 eV and 25%, with differences under 50% off and 85% right in sign). RPBE met it. Trends between faces are barely tested. No measured case had a halogen, a precursor or a large ligand, or was on Mo or a silicide. That check is of clean faces. Among spectators only two values were checked, water's binding among O on Ru and CO's barrier to burning among O on Rh (with 0.44 of a layer, against the measured 0.5), and the mean absolute error was 0.18 eV (20% of the mean size) in rev-vdW-DF2, 0.33 (37%) in r²SCAN+rVV10, 0.18 (21%) in optB88-vdW and 0.27 (30%) in RPBE. These are too few for a pass."], "members": [{"member": "none", "rev-vdW-DF2": 1.4, "r²SCAN+rVV10": 1.47, "optB88-vdW": 1.5, "RPBE": 1.65}, {"member": "Cl*, 10 in the cell, or 8.0 a nm²", "note": "Its own record lists doubts. ", "rev-vdW-DF2": 2.09, "r²SCAN+rVV10": 2.19, "optB88-vdW": 2.29, "RPBE": 2.94}], "agreement": {"margin": 0.05, "all methods but RPBE": {"on_each_member's_sign": {"agree": 2, "disagree": 0}, "on_each_pair's_order": {"agree": 1, "disagree": 0}}, "all methods": {"on_each_member's_sign": {"agree": 2, "disagree": 0}, "on_each_pair's_order": {"agree": 1, "disagree": 0}}, "r²SCAN+rVV10 against rev-vdW-DF2": {"on_each_member's_sign": {"agree": 2, "disagree": 0}, "on_each_pair's_order": {"agree": 1, "disagree": 0}, "mean_difference": 0.085, "mean_absolute_difference_as_percent_of_the_mean_size": 4.9, "mean_absolute_difference_in_changes_between_members_as_percent_of_their_mean_size": 4.3}, "optB88-vdW against rev-vdW-DF2": {"on_each_member's_sign": {"agree": 2, "disagree": 0}, "on_each_pair's_order": {"agree": 1, "disagree": 0}, "mean_difference": 0.15, "mean_absolute_difference_as_percent_of_the_mean_size": 8.6, "mean_absolute_difference_in_changes_between_members_as_percent_of_their_mean_size": 14.5}, "RPBE against rev-vdW-DF2": {"on_each_member's_sign": {"agree": 2, "disagree": 0}, "on_each_pair's_order": {"agree": 1, "disagree": 0}, "mean_difference": 0.55, "mean_absolute_difference_as_percent_of_the_mean_size": 31.5, "mean_absolute_difference_in_changes_between_members_as_percent_of_their_mean_size": 87.0}}}]}